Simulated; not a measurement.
{"formula": "Pr2MgPdO6", "space_group": "P2_1/c", "property": "electric field gradients and quadrupole couplings", "method": {"name": "r²SCAN", "program": "our DFT code", "known_error": "In our tests on 74 crystals, 83 quadrupole couplings of various elements lay typically 10% from the measured ones, and within 25% four times in five, though small ones can be far off."}, "notes": ["The gradients are for atoms at rest. Vzz is the tensor's principal value of largest size. A coupling is the size of eQVzz/h, for the isotope's tabulated quadrupole moment Q (Stone, IAEA, INDC(NDS)-0833, 2021). A site's number counts its element's sites in the structure's order.", "Any hyperfine field from the 4f moments of Pr is left out.", "The remaining notes are on the crystal's structure and ground state.", "Pr is calculated as trivalent, with its 4f electrons held in the core, so their moment and levels are left out. Its PAW file is pslibrary's, regenerated with an added f projector that was set by agreement with VASP.", "Pr's filled 4f level can really lie above the anions' bands, and narrow the gap greatly.", "The gap in r²SCAN is usually too narrow, unless a real 4f level lies inside it."], "caution": "Some of these results are doubtful; see the notes after them.", "structure": {"cell": {"a": 5.515, "b": 5.643, "c": 9.581, "beta": 125.03}, "sites": [["Pr", "4e", 0.2619, 0.0512, 0.7497], ["Mg", "2a", 0, 0, 0], ["Pd", "2d", 0.5, 0, 0.5], ["O", "4e", 0.1675, 0.0213, 0.2529], ["O", "4e", 0.2562, 0.7058, 0.0454], ["O", "4e", 0.3427, 0.2119, 0.0463]], "relaxed_in": "r²SCAN", "starting_structure": "a calculated one from the Alexandria database"}, "values": {"sites": {"Pr": {"Vzz_1e21_V_per_m2": null}, "Mg": {"Vzz_1e21_V_per_m2": -0.182, "asymmetry": 0.35, "Vzz_axis": "towards a neighbouring O", "isotope": "25Mg", "quadrupole_coupling_size_MHz": 0.876, "highest_NQR_line_MHz": 0.257}, "Pd": {"Vzz_1e21_V_per_m2": null}, "O1": {"Vzz_1e21_V_per_m2": 10.8, "asymmetry": 0.1, "isotope": "17O", "quadrupole_coupling_size_MHz": 6.69, "highest_NQR_line_MHz": 2.0}, "O2": {"Vzz_1e21_V_per_m2": 10.8, "asymmetry": 0.18, "isotope": "17O", "quadrupole_coupling_size_MHz": 6.66, "highest_NQR_line_MHz": 1.98}, "O3": {"Vzz_1e21_V_per_m2": 10.9, "asymmetry": 0.21, "isotope": "17O", "quadrupole_coupling_size_MHz": 6.76, "highest_NQR_line_MHz": 2.01}}}, "ground_state": {"method": "r²SCAN", "program": "our DFT code", "energy_above_hull_meV_per_atom": 0, "magnetic_order_without_4f_moments": "none"}, "notes_on_the_results": {"notes": ["In 10²¹ V/m², Vzz comes out as −10.9 (asymmetry 0.23) at Pr. That isn't given as a value, since the 4f electrons are frozen as a round shell, which leaves out their own gradient.", "In 10²¹ V/m², Vzz comes out as −0.58 (asymmetry 0.95) at Pd. That isn't given as a value, since it's what is left of large parts that cancel, on which our codes have disagreed.", "Where the asymmetry is near 1, Vzz's sign and axis say little."]}, "run_times": {"this_property": ["Our DFT code, r²SCAN single point with electric field gradients (20 atoms, 150 k-points): 8 s on 16 vCPUs (Intel Xeon)."]}}